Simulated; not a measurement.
{"material": "amorphous Si₇₃Al₁₇Ge₁₀ oxide", "nominal_atomic_percent": {"Al": 5.83, "Ge": 3.43, "O": 65.69, "Si": 25.04}, "how_its_cells_were_made": "The learned potential PET-MAD-S 1.6 cooled 6 melts of about 100 atoms (starting temperature 4200 to 4500 K) at 93 to 99 K/ps, with its pressure corrected to DFT's, to 45% of their starting temperature, and then to 300 K in a few ps. VASP, in r²SCAN+rVV10 without spin, then relaxed each glass's atoms and volume at 0 K. Springs kept the hot anions from pairing. So fast a quench leaves more disorder than a real glass has, and the composition may really crystallise or unmix.", "cell": "Number 1 of 6. One cell's values scatter about the glass's.", "atoms_in_the_cell": {"Al": 6, "Ge": 3, "O": 65, "Si": 25}, "structure": {"method": "A learned potential's quench, last relaxed in r²SCAN+rVV10 by our DFT code.", "cubic_cell_side_angstrom": 11.122, "positions_angstrom": {"Al": [[0.85, 8.71, 5.11], [10.27, 3.09, 10.04], [3.92, 2.23, 6.53], [2.05, 3.22, 4.35], [9.11, 4.56, 1.41], [3.41, 5.23, 5.67]], "Ge": [[0.0, 6.87, 1.44], [9.22, 9.51, 1.25], [10.77, 3.63, 6.5]], "O": [[3.98, 6.76, 3.04], [5.07, 5.53, 5.69], [6.99, 2.22, 3.7], [5.28, 2.43, 10.5], [10.66, 9.75, 4.66], [0.24, 7.63, 6.32], [5.28, 2.91, 1.89], [0.49, 3.12, 11.11], [5.1, 4.94, 0.19], [9.46, 6.69, 8.95], [6.24, 8.71, 9.38], [0.42, 0.92, 6.56], [1.63, 7.65, 3.97], [6.66, 1.38, 8.33], [7.16, 10.04, 7.39], [10.89, 8.93, 9.4], [0.24, 3.37, 4.79], [2.04, 1.16, 0.85], [5.26, 9.05, 2.96], [5.29, 9.73, 0.44], [7.58, 1.54, 1.22], [3.04, 3.5, 0.69], [1.97, 9.96, 5.61], [2.48, 5.02, 4.05], [5.03, 1.61, 5.38], [0.31, 0.38, 9.2], [6.13, 7.68, 6.87], [9.59, 10.95, 0.32], [1.18, 2.89, 2.62], [2.94, 3.53, 5.9], [9.19, 0.5, 7.81], [2.99, 0.69, 7.02], [1.61, 6.29, 1.81], [6.39, 7.16, 4.19], [0.41, 5.02, 7.0], [4.33, 0.4, 9.21], [0.03, 6.64, 10.86], [1.06, 6.81, 8.64], [7.67, 5.81, 6.03], [1.38, 9.94, 0.05], [7.25, 11.0, 10.36], [7.58, 0.97, 5.88], [9.13, 3.6, 6.09], [6.67, 3.39, 6.17], [5.49, 0.41, 2.38], [4.46, 2.76, 8.06], [0.6, 10.76, 2.45], [8.03, 4.55, 8.31], [9.38, 4.55, 10.58], [9.02, 1.95, 10.17], [2.16, 1.45, 4.67], [2.61, 6.4, 6.58], [7.26, 6.12, 10.38], [6.09, 6.97, 1.54], [9.71, 3.23, 2.34], [10.73, 2.7, 8.17], [9.92, 5.89, 2.13], [10.6, 8.52, 1.6], [7.84, 8.78, 0.47], [8.99, 10.31, 2.78], [2.23, 9.88, 8.7], [3.17, 10.23, 1.96], [4.54, 9.6, 7.48], [7.42, 4.68, 1.44], [10.34, 1.19, 3.87]], "Si": [[2.4, 6.49, 3.22], [6.55, 2.05, 5.24], [4.79, 10.17, 1.92], [10.76, 2.63, 3.34], [7.62, 0.45, 7.4], [10.42, 10.73, 3.46], [1.67, 2.7, 0.97], [6.65, 9.53, 10.71], [1.81, 0.39, 5.81], [1.11, 6.53, 7.06], [8.35, 0.84, 11.09], [7.82, 4.37, 6.7], [5.23, 1.77, 9.03], [6.47, 5.69, 0.64], [6.02, 8.98, 7.78], [1.78, 10.77, 1.37], [6.37, 1.76, 2.27], [8.49, 5.52, 9.54], [0.91, 10.05, 9.64], [10.89, 7.3, 9.45], [4.65, 3.43, 0.5], [6.27, 6.57, 5.69], [5.43, 7.46, 2.93], [3.52, 10.64, 8.13], [10.68, 1.0, 7.93]]}}, "density": {"method": "The volume that VASP's r²SCAN+rVV10 gave after the learned potential's quench.", "known_error": "It was 4% from the measured density (root mean square) in 45 oxide glasses and dense films.", "g_per_cm3": 2.56}, "thermal_conductivity": {"method": "Calculated by the harmonic theory of Allen and Feldman, in r²SCAN+rVV10 without spin, by our plane-wave PAW DFT code. That relaxed the cell's atoms again at its volume, to 0.003 eV/Å, and found its force constants by perturbation theory, at 500 eV and Γ. They were interpolated to 4×4×4 wavevectors, with the long-ranged forces of the Born charges. A mode's diffusivity sums its couplings to the others by the heat flux, and we gave that sum's delta function a Gaussian's standard deviation of 1.5 meV, which is four spacings of the lower half of the modes. The modes have Bose–Einstein statistics, and the structure is frozen at every temperature. Anharmonicity, the long free paths of sound waves, any electrons' heat and a film's interfaces are left out.", "known_error": "It usually reads low, and it failed its check on films. For about 55 bulk oxide glasses at room temperature, it gave a median 0.8 of the measured value, and 0.65 to 1.1 for eight in ten. About a quarter of those were measured as diffusivities, which we multiplied by our own heat capacities. For 19 oxide and nitride films the median was 0.8 too, but that range was 0.5 to 1.6, and it predicted the changes between one laboratory's films no better than assuming none. In–Zn and In–Ga–Zn oxides read 0.45 to 0.75, and no oxide of Hf or Zr could be checked. Other temperatures are nearly unchecked, and the cold values can be much lower still, as Si₃N₄'s was at 100 K.", "at_300_k_w_per_m_k": 0.959, "along_x_y_and_z_at_300_k_w_per_m_k": [0.962, 0.977, 0.938], "by_temperature_w_per_m_k": {"100 K": 0.485, "150 K": 0.67, "200 K": 0.798, "250 K": 0.89, "300 K": 0.959, "400 K": 1.05, "500 K": 1.11, "600 K": 1.15}}, "dielectric_response": {"method": "Perturbation theory in r²SCAN+rVV10 by our DFT code, on a shifted 2×2×2 mesh, with the ions' part from the harmonic modes at Γ. One soft mode can dominate that part in a cell.", "known_error": "These weren't themselves checked against measurements. In 356 oxide cells both constants were a median 2% above those of a method in VASP, whose static constant erred by about 25% against measured oxides. That one was 1.6 to 1.8 times too high for five of nine films with much La or Zr, and only 0.4 to 0.6 of the four highest measured constants, those of Nb₂O₅, SrTa₂O₆, LaLuO₃ and a bismuth borate.", "electronic_dielectric_constant": 2.33, "static_dielectric_constant": 4.78, "mean_born_charges_e": {"Al": 2.7, "Ge": 3.2, "O": -1.65, "Si": 3.26}}, "run_times": ["r²SCAN+rVV10 relaxation, perturbation theory with a field and Allen–Feldman sums in our DFT code (99 atoms): 394 s on 16 vCPUs (AMD EPYC)."]}